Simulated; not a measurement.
{"formula": "FeIr2Pt", "space_group": "I-4m2", "property": "band gap", "method": {"name": "HSE06, without phonons or spin–orbit coupling", "program": "dft", "known_error": "In our tests HSE06 closed several narrow gaps, of up to 0.3 eV, and an optical one of 0.75 eV. A zero can also be false where the real crystal has a lower symmetry."}, "notes": ["The remaining notes are on the crystal's structure and ground state.", "r²SCAN puts the magnetic metals Cr, Fe and Co too low in energy beside many of their compounds, so one that has been made can seem unstable, most of all where that element is among its competing phases.", "r²SCAN can give a metal moments that are too large, or that the real one lacks, and can choose the wrong order."], "values": {"band_gap_eV": 0.0}, "structure": {"cell": {"a": 3.837, "c": 7.642}, "sites": [["Fe", "2a", 0, 0, 0], ["Ir", "2b", 0, 0, 0.5], ["Ir", "2c", 0, 0.5, 0.25], ["Pt", "2d", 0, 0.5, 0.75]], "relaxed_in": "r²SCAN", "starting_structure": "a calculated one from the Alexandria database"}, "ground_state": {"method": "r²SCAN", "program": "dft", "energy_above_hull_meV_per_atom": 73, "band_gap_eV": 0.0, "band_gap_with_spin_orbit_eV": 0.0, "magnetic_order": "ferromagnetic"}, "notes_on_the_results": {"notes": ["Neither spin has a gap at the Fermi level in HSE06."]}, "run_times": {"this_property": ["HSE06 single point with band energies (4 atoms, 245 k-points, bands at 8 k-points, spin-polarised): 32 s on 16 vCPUs (AMD EPYC).", "HSE06 single point (4 atoms, 245 k-points, spin-polarised): 21 s on 16 vCPUs (Intel Xeon).", "Together these used 14 vCPU-minutes."]}}